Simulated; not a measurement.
{"formula": "Eu2NI", "space_group": "R-3m", "property": "band gap", "method": {"name": "HSE06, without phonons or spin–orbit coupling", "program": "our DFT code", "known_error": "In our tests on three rock-salt chalcogenides of divalent europium, HSE06's gap was 1 to 1.5 eV narrower than the measured one, and we have no test on its other compounds."}, "notes": ["The least direct gap is taken within one spin.", "With divalent europium this gap depends on the code: VASP's is usually about 0.3 eV narrower than our DFT code's.", "Spin–orbit coupling, which is left out, may narrow this gap.", "In our tests on 207 iodides, it took 0.2 eV off the gap in the median, and up to 0.5.", "HSE06 with spin–orbit coupling isn't set up here for magnets.", "Coordinates of k are in the reciprocal axes of the conventional cell.", "The remaining notes are on the crystal's structure and ground state.", "r²SCAN can make the volume of a compound of divalent Eu 5% too small."], "caution": "The crystal's structure or ground state is in some doubt; see the notes after the results.", "values": {"band_gap_eV": 0.76, "gap_type": "indirect", "valence_top_at": "Γ", "conduction_bottom_at": "zone-boundary point k = (0, 0.5, 1)", "least_direct_gap_eV": 0.85, "least_direct_gap_at": "zone-boundary point k = (0, 0.5, 1)", "band_gap_with_spin_orbit_eV": null}, "structure": {"cell": {"a": 3.851, "c": 22.672}, "sites": [["Eu", "6c", 0, 0, 0.2763], ["N", "3a", 0, 0, 0], ["I", "3b", 0, 0, 0.5]], "relaxed_in": "r²SCAN+rVV10", "starting_structure": "a calculated one, made by putting other elements into a structure from the Materials Project or the Crystallography Open Database and relaxing it with the learned potential PET-OMat"}, "ground_state": {"method": "r²SCAN+rVV10", "program": "our DFT code", "energy_above_hull_meV_per_atom": 5, "band_gap_eV": 0.0, "band_gap_with_spin_orbit_eV": 0.0, "magnetic_order": "ferromagnetic", "kind_of_order_is_decided_in_this_method": false}, "notes_on_the_results": {"notes": ["Both edges belong to the majority spin.", "The structure was relaxed as a metal's, since r²SCAN+rVV10 leaves it no gap.", "The remaining notes are on the crystal's structure and ground state.", "The crystal lies 5 meV per atom above another structure of this formula, one built by analogy with a form of Ca₂NI, in space group P6_3/mmc.", "The magnetic order is undecided, since the lowest states are too close to rank with confidence.", "r²SCAN puts europium's filled 4f states too high, which often closes a gap, and then makes its magnetic order unreliable. In that functional the crystal's electrons nearly fill whole bands, so the real one may well be a semiconductor.", "Spin–orbit coupling takes the ground state's density of states at the Fermi level from 0.60 to 0.97 per eV per atom. So large a change may come from a sharp peak, and is then unreliable.", "r²SCAN+rVV10 can choose the wrong magnetic order in a metal."]}, "run_times": {"this_property": ["Our DFT code, HSE06 single point with band energies, 3 runs (4 atoms, 196 k-points, spin-polarised): from 38 s (bands at 6 k-points) to 1.9 min (bands at 5 k-points) on 16 vCPUs (Intel Xeon), summing to 3.2 min.", "Our DFT code, PBEsol+U single point, 2 runs (4 atoms, 32 k-points, spin-polarised): 4 to 5 s each on 4 vCPUs (Intel Xeon).", "Our DFT code, PBEsol+U search for the lowest filling of the orbitals (4 atoms, 32 k-points, spin-polarised, light settings): 6 s on 4 vCPUs (Intel Xeon).", "Together these used 53 vCPU-minutes."]}}